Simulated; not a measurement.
{"formula": "AgSeF6", "space_group": "Fm-3m", "property": "lattice thermal conductivity", "of": {"temperature_K": 600}, "method": {"name": "the phonons' Boltzmann equation with three-phonon, four-phonon and isotope scattering but none by electrons, and wave-like tunnelling between branches, on forces from r²SCAN", "program": "The DFT code, phono3py 4.13 and FourPhonon 1.3, with our own scripts for the force constants", "known_error": "In our tests near 300 K, some in PBEsol, crystals that were too anharmonic for this method or had imaginary modes came out at 0.3 to 4 times the measured value."}, "notes": ["The crystal is taken as perfectly ordered, and any mixing of its elements on one kind of site, as in a solid solution, would usually lower the conductivity, and greatly if their masses differ widely.", "In r²SCAN the crystal has no gap, or one of under 0.1 eV. Heat that electrons carry, which is most of a good metal's, is left out, and so is their scattering of phonons. In our test, InAs, InSb and black phosphorus, whose calculated gaps are under 0.1 eV, came within 13% of their measured conductivities. Cu, TiC and θ-TaN came within 15% of the lattice's part in published calculations that have that scattering, but W was 4 times as high. Al was about 2 to 3.5 times as high as published even without it. TiN, HfN, TaC and NbC, which were checked for their high values, were 4 to 9 times as high as published lattice parts.", "The supercells' electrons are smeared by 0.2 eV, which weakens any anomaly that comes from the Fermi surface.", "Wavevectors q are in the reciprocal axes of the conventional cell."], "caution": "Some of these results are doubtful; see the notes after them.", "structure": {"cell": {"a": 8.286}, "sites": [["Ag", "4a", 0, 0, 0], ["Se", "4b", 0.5, 0.5, 0.5], ["F", "24e", 0.2749, 0, 0]], "relaxed_in": "r²SCAN", "starting_structure": "a calculated one, made by putting other elements into a structure from the Materials Project or the Crystallography Open Database and relaxing it with the learned potential PET-OMat"}, "values": {"conductivity_W_per_m_K": null}, "ground_state": {"method": "r²SCAN", "program": "dft", "energy_above_hull_meV_per_atom": 74, "magnetic_order": "none"}, "notes_on_the_results": {"notes": ["The conductivity isn't settled, since in displacements as large as thermal motion's at 600 K the cubic forces are 30.8% of the harmonic ones, and we trust force constants of the lattice at rest only up to 30%. The fitted force constants give no imaginary phonon.", "Its phonons' widths are on average 65.4% of their frequencies, counting none as over 100%, where we trust this perturbation theory only up to 8%. Without four-phonon scattering, whose calculated rates are unsure once they are so high, the mean width would be 25.3%. The solution itself came to 0.79 W/(m K), as a mean over directions. That and the figures below may be far off, and count as no values. In our tests, crystals that were too anharmonic mostly came out at 0.4 to 0.9 times their measured conductivities, but CuI at 4 times. The force constants were fitted to the forces in 62 randomly displaced supercells, without the long-range forces of Born charges, which need a gap.", "The heat capacity is 2.26 MJ/(m³ K). In displacements as large as classical thermal motion's, the cubic forces are 31% of the harmonic ones. The strongest bonds set that figure, which says little of a loosely held atom. Over all the modes, most of which carry little heat, the phonons' widths are on average 65.4% of their frequencies, and would be 25.3% without four-phonon scattering. Four-phonon collisions make 57% of the scattering of those that carry the heat.", "Half of the heat is carried by phonons below 39 cm⁻¹, and nine tenths below 337, in a spectrum that reaches 467 and whose widest gap runs from 252 to 302. Half is carried by free paths of over 0.35 nm, in modes that hold 1.2% of the heat capacity. Half is carried by phonons that are faster than 2.5 km/s, and half by those that live longer than 0.16 ps. These medians follow whichever modes still carry the heat, so more scattering can raise them.", "By frequency, in steps of 50 cm⁻¹ from zero, the shares of the heat are 60, 9, 5, 11, 3, 0, 2 and 5%, with 5% above 400. By branch, counted from the lowest at each wavevector, the first 6 carry 35, 18, 7, 1, 1 and 8%, and the other 18 together 31%.", "These are the 8 modes with the largest shares of the heat on this mesh of 1,331 wavevectors, each with its number of equivalent wavevectors, its frequency, speed and lifetime, and their joint share: branch 1 at q = (3/11, 1/11, 1/11), ×24, 21 cm⁻¹, 2.7 km/s, 1.2 ps, 7.2%; branch 2 at q = (1/11, 1/11, 1/11), ×8, 18 cm⁻¹, 2.7 km/s, 2.3 ps, 6.8%; branch 1 at q = (1/11, 1/11, 1/11), ×8, 18 cm⁻¹, 2.7 km/s, 2.3 ps, 6.8%; branch 1 at q = (5/11, 3/11, 1/11), ×48, 30 cm⁻¹, 2.6 km/s, 0.37 ps, 3.7%; branch 2 at q = (3/11, 1/11, 1/11), ×24, 24 cm⁻¹, 3.3 km/s, 0.36 ps, 3.2%; branch 1 at q = (3/11, 3/11, 1/11), ×24, 25 cm⁻¹, 3.3 km/s, 0.37 ps, 3.1%; branch 1 at q = (2/11, 0, 0), ×6, 8 cm⁻¹, 1.1 km/s, 8.3 ps, 2.8%; branch 2 at q = (2/11, 0, 0), ×6, 8 cm⁻¹, 1.1 km/s, 8.3 ps, 2.8%. The modes nearest Γ also stand for the longer waves that the mesh misses, so their shares, and those of the lowest frequencies, depend on the mesh. The four-phonon rates are sampled at random, so the lifetime and share of a mode that is scattered mostly that way can be far off.", "It would be 61% higher without four-phonon scattering, the same with one isotope of each element, and the same by relaxation times. Tunnelling between modes gives 90% of it, or 0.71 W/(m K), which is left out of the shares of the heat above. In grains of 100 nm, whose walls scatter every phonon, it is 0.79 W/(m K), or 100% as much. That includes 0.71 W/(m K) of tunnelling, which was calculated again with the walls' scattering added to the modes' widths. Of the heat in those grains, tunnelling aside, half is carried below 40 cm⁻¹ and nine tenths below 342, and the lowest three branches carry 59%. Tunnelling isn't calculated again for the mean values without four-phonon scattering and with one isotope of each element, but is held at 0.71 W/(m K).", "By the fitted force constants, the lowest optical mode at Γ is 29 cm⁻¹, with 100% of its kinetic energy on F; and the lowest mode of the waves that double the cell, at X, is 29 cm⁻¹, moving the atoms mostly across the wavevector, with 100% of its kinetic energy on F. Under 40 cm⁻¹ the fit can be off by tens of cm⁻¹, and can hide a weak instability. A mode can be low because its atoms are heavy, so these shares needn't show which atom is held most loosely.", "At 600 K its phonons are strongly damped. Heat then also shifts their frequencies, which is left out, and can change the value by a third or more.", "In its harmonic spectrum, by frozen waves, a mode at Γ or on the zone's boundary is too soft, beside the calculation's noise, to be sure of its frequency or that it's real.", "The remaining notes are on the crystal's structure and ground state.", "In our runs, under 1% of the halogen-rich crystals that began from a measured structure were metals without moments. So the real crystal may distort, split its valences or take moments, and have a gap, though HSE06 seldom opened one in such a metal's own structure."]}, "run_times": {"this_property": ["Drawing of randomly displaced supercells: 1 s on 4 vCPUs (Intel Xeon).", "r²SCAN single point, 66 runs: from 9 s (24 atoms, 45 k-points) to 41 s (40 atoms, 72 k-points) on 16 vCPUs, summing to 21 min.", "phono3py and FourPhonon, phonon Boltzmann transport with three-phonon scattering and randomly sampled four-phonon processes, after a fit of force constants to given forces (8 atoms, 1,331 three-phonon q-points): 48 s on 16 vCPUs (AMD EPYC).", "Together these used 5.8 vCPU-hours."]}}